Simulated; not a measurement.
{"formula": "HgIn2PaI6", "space_group": "R3", "property": "relaxed structure and formation energy", "method": {"name": "r²SCAN+rVV10", "program": "dft", "known_error": "On compounds of Pa to Cm in our tests, with or without rVV10, it missed over 50 measured formation enthalpies by 0.07 to 0.08 eV per atom and 147 volumes by 2.2% on average. Its competing phases and elements may have used any of our builds. Put on one zero, their energies agreed within 0.13 meV per atom in nine of ten, but about one magnetic run in fifty ended in another state."}, "notes": ["The values with spin–orbit coupling rest on a further run, with no atom moved and the spins started along c. All the others leave it out. With Pa to Cm we haven't tested the coupling's effect on the formation energy against measurement, and it can differ much between functionals and between programs.", "The hull is built from a list of measured and predicted phases of these elements, in the same method. Most of those were relaxed by a learned potential and then loosely by DFT, which in a few left the potential's cell as it was.", "In our tests the cohesive energies of Th to Cm missed by up to 1 eV per atom.", "A label such as In1 counts that element's sites, in the structure's order.", "Our list of phases has no other structure of this formula, so none was compared.", "Few compounds of Pa have been made, so a missing competing phase is likelier than usual.", "A partly filled 5f shell has several states in r²SCAN, and a calculation can end in one that is up to 0.1 eV per atom above the lowest, with another gap and another ranking of the magnetic orders.", "The moments on protactinium are the spins alone, without the orbital moment, which opposes the spin and is usually as large or larger. The real moments on protactinium, and their order, may be quite different, or they may vanish.", "Protactinium has no stable isotope, so this crystal is radioactive.", "With spin–orbit coupling a gap in r²SCAN+rVV10 is usually too narrow, so it needn't be nearer the real one than the gap without.", "r²SCAN+rVV10 can choose the wrong magnetic order, or give one to a crystal that really has none."], "caution": "Some of these results are doubtful; see the notes after them.", "values": {"formation_energy_eV_per_atom": -0.701, "energy_above_hull_meV_per_atom": 91, "cohesive_energy_eV_per_atom": 2.86, "band_gap_eV": 1.1, "gap_is_direct": true, "least_direct_gap_eV": 1.1, "density_g_per_cm3": 5.1, "volume_Å3_per_atom": 46.37, "magnetic_order": "ferromagnetic", "kind_of_order_is_decided_in_this_method": false, "net_moment_μB_per_formula_unit": 1.0, "formation_energy_with_spin_orbit_eV_per_atom": -0.68, "band_gap_with_spin_orbit_eV": 0.89, "dimensions_of_bonding": 3, "is_polar": true, "nearest_neighbours_Å": {"Pa–I": 3.02, "Hg–In": 3.34, "In–I": 3.36}, "neighbours": {"Hg": "1 In at 3.34 Å", "In1": "1 Hg at 3.34 Å and 6 I (3 at 3.41 and 3 at 3.46 Å) [InI₆ octahedron, angles 77 to 109°]", "In2": "6 I (3 at 3.36 and 3 at 3.45 Å) [InI₆ octahedron, angles 79 to 108°]", "Pa": "6 I (3 at 3.02 and 3 at 3.05 Å) [PaI₆ octahedron]", "I1": "1 Pa at 3.02 Å and 2 In at 3.36 and 3.41 Å", "I2": "1 Pa at 3.05 Å and 2 In at 3.45 and 3.46 Å"}, "lowest_mixture_of_other_formulas": [{"formula": "In2PaI6", "space_group": "P2_1/c", "share_of_atoms": 0.9, "formation_energy_eV_per_atom": -0.881, "structure_is_from": "OQMD"}, {"formula": "Hg", "share_of_atoms": 0.1}], "energy_above_that_mixture_meV_per_atom": 91}, "structure": {"cell": {"a": 8.22, "c": 23.774}, "sites": [["Hg", "3a", 0, 0, 0], ["In", "3a", 0, 0, 0.1405], ["In", "3a", 0, 0, 0.6695], ["Pa", "3a", 0, 0, 0.4989], ["I", "9b", 0.0508, 0.3208, 0.4248], ["I", "9b", 0.0535, 0.7159, 0.2373]], "relaxed_in": "r²SCAN+rVV10", "before_relaxation": {"source": "a calculated one from the Alexandria database", "space_group": "R3", "cell": {"a": 8.592, "c": 23.987}, "sites": [["Hg", "3a", 0, 0, 0], ["In", "3a", 0, 0, 0.1552], ["In", "3a", 0, 0, 0.6782], ["Pa", "3a", 0, 0, 0.5004], ["I", "9b", 0.025, 0.303, 0.4291], ["I", "9b", 0.072, 0.7132, 0.2422]]}}, "notes_on_the_results": {"notes": ["DFT reaches this structure both by itself and after a learned potential has taken the relaxation's first steps. No distortion of lower symmetry was looked for, except any that an order of spins or orbitals brings, so the crystal may be unstable against one.", "Through its 6 I, In1 shares edges with 3 Pa, and corners with 6 In (In–I–In 117 to 148°). Through its 6 I, In2 shares a face with 1 Pa, and corners with 6 In (In–I–In 117 to 148°) and 3 Pa. Through its 6 I, Pa shares a face with 1 In, edges with 3 In, and corners with 3 In. That count leaves out Hg.", "The formation energy is relative to solid Hg, fcc In, tetragonal Pa and solid I₂.", "The magnetic order is undecided, since the lowest states are too close to rank with confidence. The spins lie 8.2 Å or more apart and hardly couple, so they would be paramagnetic at all but the lowest temperatures.", "The band gap is direct, at a point near k = (0.6, −0.47, 0.47). Both edges of the gap belong to the majority spin. The valence bands are as high at Γ, to within 0.01 eV. The conduction bands are as low at a point near k = (0.53, −0.52, 0.65), to within 0.01 eV. r²SCAN puts the filled 5f levels of protactinium too high and the empty ones too low, so the real gap may be much wider than r²SCAN's, as it was by 1.5 to 2 eV in our tests of three dioxides. Here k is in the reciprocal axes of the conventional cell."]}, "run_times": {"relaxation_and_ground_state": ["The learned potential PET-MAD, first guess at the structure, which DFT may not use (10 atoms): 11 s on 4 vCPUs (Intel Xeon).", "r²SCAN+rVV10 single point, 5 runs (10 atoms): from 13 s (25 k-points, light settings) to 44 s (3×3×3 k-mesh, spin-polarised) on 4 vCPUs (Intel Xeon), summing to 2.4 min.", "r²SCAN+rVV10 single point, 3 runs (20 atoms, 16 k-points, spin-polarised, light settings): 19 to 36 s each on 16 vCPUs (Intel Xeon), summing to 75 s.", "r²SCAN+rVV10 relaxation, 6 runs (spin-polarised): from 14 s (10 atoms, 25 k-points, 2 steps) to 3.0 min (20 atoms, 64 k-points, 2 steps) on 16 vCPUs (Intel Xeon), summing to 5.8 min.", "r²SCAN+rVV10 single point with band energies, 3 runs (10 atoms, spin-polarised): from 13 s (16 k-points, bands at 13 k-points) to 56 s (128 k-points, bands at 44 k-points) on 16 vCPUs (Intel Xeon), summing to 1.8 min.", "r²SCAN+rVV10+SOC single point with band energies, 2 runs (10 atoms, 16 k-points): 19 s (with a search for the band edges over many further k-points) and 26 s (bands at 13 k-points) on 16 vCPUs (AMD EPYC).", "Together these used 2.8 vCPU-hours."]}}